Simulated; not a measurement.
{"formula": "NbWO5", "space_group": "C2/c", "property": "vacancy", "of": {"defect": "W vacancy", "charge": 0}, "method": {"name": "r²SCAN+U (U = 3 eV on W) supercell, relaxed in a fixed cell", "program": "dft", "known_error": ""}, "notes": ["Only the neutral defect was calculated, though in a crystal with a gap a charged one may cost less.", "The values leave out spin–orbit coupling.", "The remaining notes are on the crystal's structure and ground state.", "The gap in r²SCAN+U may be too narrow, but a U on Mo or W can also open a gap in a crystal that is really a metal.", "The magnetic orders were compared without spin–orbit coupling, which is strong on W, and can change which is lowest.", "r²SCAN+U can choose the wrong magnetic order, or give one to a crystal that really has none.", "A U can give moments to a compound with one d electron that really has none, as it does the metal SrVO₃, and VO₂, whose ions really pair."], "caution": "Some of these results are doubtful; see the notes after them.", "values": {"formation_energy_with_its_atom_put_in_its_element_eV": null, "element_as": null, "change_of_net_moment_muB": null}, "structure": {"cell": {"a": 8.444, "b": 6.241, "c": 7.198, "beta": 115.28}, "sites": [["Nb", "4e", 0, 0.4767, 0.25], ["W", "4a", 0, 0, 0], ["O", "4e", 0, 0.142, 0.25], ["O", "8f", 0.0183, 0.3141, 0.9511], ["O", "8f", 0.2438, 0.032, 0.633]], "relaxed_in": "r²SCAN+U (U = 3 eV on W)", "starting_structure": "a calculated one from the Alexandria database"}, "ground_state": {"method": "r²SCAN+U", "program": "dft", "energy_above_hull_meV_per_atom": 32, "magnetic_order": "antiferromagnetic"}, "notes_on_the_results": {"notes": ["Another defect let the crystal relax to a form that is 6 meV per atom lower, so the crystal is unstable at 0 K, and these numbers are for the undistorted form.", "Its energy isn't settled. Of the 38 atoms over 5.2 Å away, it moves 2 by more than the 0.5 Å that is allowed. The largest such move is O's 0.54 Å, so the supercell may be too small for it, or the crystal unstable. With the atom put back, the supercell doesn't return to the crystal's state, but stays 2.64 eV above it. In a supercell of 84 atoms that repeats every 10.3 Å, the calculation gave 2.17 eV for the vacancy, against W's fitted energy. Relaxed again without the vacancy, the supercell stays 2.64 eV above the undistorted crystal, so the vacancy is set against the undistorted one, with only 0.05 eV taken off for that. A lone vacancy's energy in this crystal may be very different, so nothing here counts as a value. A learned potential (PET-OMat) gave DFT its first guess. Five further starting structures for DFT had a new bond or two between the vacancy's anions, or one anion moved into the empty site. One of the first kind gave the lowest form, though those anions moved apart again."]}, "run_times": {"this_property": ["The learned potential PET-OMat, relaxations of a supercell with a vacancy (83 atoms, 1 defect position): 3.4 min on 16 vCPUs (AMD EPYC).", "r²SCAN+U relaxation in a fixed cell, 25 runs (8 k-points, spin-polarised): from 2.6 min (83 atoms, 12 steps) to 13 min (83 atoms, 28 steps) on 16 vCPUs (AMD EPYC), summing to 2.9 h.", "r²SCAN+U single point (28 atoms, 24 k-points, spin-polarised): 47 s on 4 vCPUs (AMD EPYC).", "r²SCAN+U single point, 8 runs (spin-polarised): from 32 s (28 atoms, 54 k-points) to 2.2 min (84 atoms, 18 k-points) on 16 vCPUs, summing to 12 min.", "Together these used 51 vCPU-hours.", "Its runs, timed or not, include those on the perfect crystal, but not any shared ones behind its element's energy."]}}